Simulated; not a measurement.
{"formula": "Y8SiTe4S3", "space_group": "R-3m", "property": "electric field gradients and quadrupole couplings", "method": {"name": "r²SCAN+rVV10", "program": "dft", "known_error": "In our tests on 74 crystals, 83 quadrupole couplings of various elements lay typically 10% from the measured ones, and within 25% four times in five, though small ones can be far off."}, "notes": ["The gradients are for atoms at rest. Vzz is the tensor's principal value of largest size. A coupling is the size of eQVzz/h, for the isotope's tabulated quadrupole moment Q (Stone, IAEA, INDC(NDS)-0833, 2021). A site's number counts its element's sites in the structure's order.", "Spin–orbit coupling is left out, which can move the gradients at and beside Te. In our tests it moved some heavy elements' by next to nothing, and Bi's in Bi₂Se₃ by over half."], "caution": "Some of these results are doubtful; see the notes after them.", "values": {"sites": {"Y1": {"Vzz_1e21_V_per_m2": -0.04}, "Y2": {"Vzz_1e21_V_per_m2": -4.23, "asymmetry": 0.06}, "Si": {"Vzz_1e21_V_per_m2": 0.07, "asymmetry": 0.0}, "Te1": {"Vzz_1e21_V_per_m2": 8.09, "asymmetry": 0.0}, "Te2": {"Vzz_1e21_V_per_m2": 7.18, "asymmetry": 0.25}, "S": {"Vzz_1e21_V_per_m2": 0.85, "asymmetry": 0.42, "Vzz_axis": "at 24° to its shortest bond (to Y)", "isotope": "33S", "quadrupole_coupling_size_MHz": 1.42, "highest_NQR_line_MHz": 0.729}}}, "structure": {"cell": {"a": 8.181, "c": 20.987}, "sites": [["Y", "6c", 0, 0, 0.2647], ["Y", "18h", 0.1662, 0.8338, 0.0699], ["Si", "3a", 0, 0, 0], ["Te", "3b", 0, 0, 0.5], ["Te", "9d", 0.5, 0, 0.5], ["S", "9e", 0.5, 0, 0]], "relaxed_in": "r²SCAN+rVV10", "starting_structure": "a calculated one from the Alexandria database"}, "ground_state": {"method": "r²SCAN+rVV10", "program": "dft", "energy_above_hull_meV_per_atom": 20, "magnetic_order": "none"}, "notes_on_the_results": {"notes": ["By Löwdin's projections, S's p orbital along the axis of Vzz holds 1.55 electrons, and the two across it 1.57 each on average. These counts move charge from anions to cations, so they compare only between sites with like neighbours, and to about 0.03 electron. In our tests an imbalance of under 0.2 electron followed the gradient poorly.", "At Y1, Y2, Si, Te1 and Te2, a coarser mesh of k-points may change the gradient by up to a quarter, or by 0.04 × 10²¹ V/m² where it is small.", "At Y1 the asymmetry comes out as 0.00. Only Vzz is given as a value, and it shows only that the gradient is near zero, since in a metal so small a one may be mostly the k-mesh's noise."]}, "run_times": {"this_property": ["r²SCAN+rVV10 single point with electric field gradients, 2 runs (16 atoms): 8 s (6×6×6 k-mesh) and 10 s (8×8×8 k-mesh) on 16 vCPUs (AMD EPYC).", "r²SCAN+rVV10 single point (16 atoms, 8×8×8 k-mesh): 21 s on 16 vCPUs (AMD EPYC).", "Together these used 10 vCPU-minutes."]}}